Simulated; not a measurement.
{"formula": "MoPdPt", "space_group": "Pnma", "property": "plasma frequency and Fermi velocity", "method": {"name": "r²SCAN", "program": "The DFT code and BoltzTraP2 26.3.1", "known_error": "In our tests on 28 metals, its plasma frequencies missed the measured ones by 13% in the median and were mostly too high, most of all in the magnets Fe and FeSn, at 1.7 and 2.6 times the measured."}, "notes": ["BoltzTraP2 interpolated the bands from 3468 irreducible k-points. The sums over the Fermi surface are at 300 K, without spin–orbit coupling. The plasma frequency is Drude's, unscreened. All electrons are taken to have one mean free path λ, which isn't calculated. Correlations that make electrons heavier are left out."], "structure": {"cell": {"a": 5.514, "b": 3.94, "c": 8.26}, "sites": [["Mo", "4c", 0.125, 0.25, 0.2465], ["Pd", "4c", 0.124, 0.25, 0.5841], ["Pt", "4c", 0.1252, 0.25, 0.9126]], "relaxed_in": "r²SCAN", "starting_structure": "a calculated one from the Open Quantum Materials Database"}, "values": {"plasma_frequency_eV": 5.22, "rms_fermi_velocity_1e5_m_per_s": 4.85, "resistivity_times_mean_free_path_1e-16_ohm_m2": 9.51, "lowest_plasma_frequency_eV": 3.66, "highest_plasma_frequency_eV": 6.58, "resistivity_times_mean_free_path_along_best_axis_1e-16_ohm_m2": 6.49, "resistivity_times_mean_free_path_along_worst_axis_1e-16_ohm_m2": 18.2}, "ground_state": {"method": "r²SCAN", "program": "dft", "energy_above_hull_meV_per_atom": 3, "magnetic_order": "none"}, "notes_on_the_results": {"notes": ["The plasma frequency is 6.58 eV along a, 5.00 along b and 3.66 along c, with a root mean square of 5.22. On their own k-mesh, these sums have 0.66 states per eV and atom at the Fermi level.", "The resistivity times λ is 6.49 × 10⁻¹⁶ Ω m² along a, 9.41 along b and 18.2 along c, with a harmonic mean of 9.51."]}, "run_times": {"this_property": ["r²SCAN single point with band energies, 14 runs (12 atoms, 240 k-points): from 10 s (bands at 210 k-points) to 51 s (bands at 507 k-points) on 16 vCPUs, summing to 7.0 min.", "BoltzTraP2, band interpolation and Boltzmann transport, 4 runs (12 atoms, 9 bands): from 4 s (84 irreducible k-points) to 13 s (1,296 irreducible k-points) on 4 vCPUs (AMD EPYC), summing to 30 s.", "BoltzTraP2, band interpolation and Boltzmann transport (12 atoms, 9 bands, 3,468 irreducible k-points): 46 s on 32 vCPUs (AMD EPYC).", "Together these used 2.3 vCPU-hours."]}}